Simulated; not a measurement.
{"formula": "La2MnScS6", "space_group": "P2_1/c", "property": "band gap", "method": {"name": "HSE06, without phonons or spin–orbit coupling", "program": "dft", "known_error": "In our tests on 44 magnetic insulators of 3d metals, HSE06 missed the measured gap, mostly an edge of absorption, by 0.7 eV on average, and was usually too wide."}, "notes": ["Whether the gap is direct is judged in the zone of the magnetic cell, which is twice as large as the crystal's primitive cell and folds its bands.", "HSE06 can hold up moments and open a false gap in a compound that is really a metal, as many with one d electron or a mixed valence are.", "The remaining notes are on the crystal's structure and ground state.", "r²SCAN can choose the wrong magnetic order, or give one to a crystal that really has none."], "caution": "The crystal's structure or ground state is in some doubt; see the notes after the results.", "values": {"band_gap_eV": 0.81, "gap_type": "direct", "least_direct_gap_eV": 0.81}, "structure": {"cell": {"a": 6.485, "b": 7.255, "c": 11.347, "beta": 124.62}, "sites": [["La", "4e", 0.2132, 0.1002, 0.7482], ["Mn", "2a", 0, 0, 0], ["Sc", "2d", 0.5, 0, 0.5], ["S", "4e", 0.1282, 0.1833, 0.4455], ["S", "4e", 0.2601, 0.68, 0.4502], ["S", "4e", 0.3486, 0.0219, 0.2393]], "relaxed_in": "r²SCAN", "starting_structure": "a calculated one from the Alexandria database"}, "ground_state": {"method": "r²SCAN", "program": "dft", "energy_above_hull_meV_per_atom": 28, "band_gap_eV": 0.2, "magnetic_order": "antiferromagnetic"}, "notes_on_the_results": {"notes": ["The remaining notes are on the crystal's structure and ground state.", "Calculated moments can open a gap as narrow as this crystal's in one that is really a metal, as r²SCAN's do in TaSe₂, though a real gap may also be wider."]}, "run_times": {"this_property": ["HSE06 single point with band energies, 2 runs (40 atoms, 8 k-points, spin-polarised): 2.0 min (bands at 6 k-points) and 2.3 min (bands at 7 k-points) on 32 vCPUs (AMD EPYC).", "PBEsol+U single point, 2 runs (40 atoms, 4 k-points, spin-polarised): 20 to 23 s each on 4 vCPUs (AMD EPYC).", "PBEsol+U search for the lowest filling of the orbitals (40 atoms, 4 k-points, spin-polarised, light settings): 67 s on 4 vCPUs (AMD EPYC).", "HSE06 single point with band energies (40 atoms, 8 k-points, bands at 6 k-points, spin-polarised): 31 min on 32 vCPUs (AMD EPYC).", "Together these used 19 vCPU-hours."]}}